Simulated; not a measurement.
{"material": "amorphous Hf₀.₆Si₀.₄O₂ on GaN", "family": "amorphous insulators on GaN and silicon carbide", "design": {"channel": "GaN", "host": "Hf", "guest": "Si", "share": 0.4, "nitrogen": 0}, "what": "one periodic stack of amorphous Hf₀.₆Si₀.₄O₂ and GaN(0001), with two interfaces", "formula": "Ga120Hf22H18N120O83Si15", "method": "Quenched from the melt with the learned potential PET-MAD, and partly relaxed in r²SCAN with the channel's inner planes held. The barriers use this stack's line-up, HSE06 edges for the channel, and dielectric-dependent PBE0 edges for the vibrating glass. The channel is two mirrored halves, whose backs are capped with hydrogen and face each other across a gap.", "check_against_measurements": {"summary": "Barriers for holes were compared with 18 photoemission values from three groups, mostly of simple oxides on GaN. A change of insulator within one group's values was 0.63 eV off, against 1.03 eV for predicting no change, but among the metal oxides alone it was hardly better than predicting no change. Barriers for electrons failed the same check (1.6 eV off, no better than no change), and oxynitrides, the interface's own dipole and the other properties are unchecked.", "properties": {"barrier for holes": {"bar": "missed, with an error in a change of 0.63 eV, where 0.5 was allowed and predicting no change gives 1.03", "least_change_taken_as_resolved": "0.65 eV"}}, "failed": {"barrier for electrons": "an error in a change of 1.63 eV, against a bar of 0.50 and 1.60 for predicting no change"}}, "known_limit": "Against 12 measured cases on GaN and SiC, ten of this method's conduction edges were within about 0.8 eV, as often high as low. MgO's was about 3 eV too low, and that of an oxide of Al and Ti 1.5 eV too high. So a change in the barrier for electrons between insulators was no better than predicting none.", "caveats": ["By our own rule, a cell is partly crystallised if its cations' strongest Bragg peak is over half a perfect crystal's. Glassy ones have 0.15 to 0.4 of it, and some lie between.", "The hybrid's gaps of these glasses can miss those of real films by about 2 eV either way. Silica's is 9.9 eV against a measured 8.9 (Afanas'ev and Stesmans, 2000), and MgO's barriers on GaN are 2.3 eV for holes and 0.1 for electrons, against a measured 1.2 and 2.8 (Supardan and colleagues, 2019)."], "against_photoemission": "This very pair wasn't compared. In the check's HfO₂ on GaN, the barrier for holes is 0.31 eV above the median of 2 series of measurements (whose values span 1.3 eV). This design may miss by another amount.", "quench_ps": 13.8, "partly_crystallised": false, "strongest_bragg_peak_of_the_cations": 0.276, "barriers_ev": {"electrons": 3.255, "holes": 0.967}, "r2scan_gap_at_one_k_point_ev": 1.897, "largest_force_left_ev_angstrom": 0.088, "structure_from_learned_potential": {"lattice_angstrom": [[9.567, 5.524, 0.0], [-9.567, 5.524, 0.0], [0.0, 0.0, 47.173]], "sites_fractional": [["Ga", 0.0055, 0.4975, 0.5954], ["Ga", 0.162, 0.8315, 0.5948], ["Ga", 0.9933, 0.9996, 0.5949], ["Ga", 0.1663, 0.3313, 0.5949], ["Ga", 0.3335, 0.6703, 0.5969], ["Ga", 0.333, 0.1671, 0.5924], ["Ga", 0.499, 0.4969, 0.5973], ["Ga", 0.6646, 0.8357, 0.5943], ["Ga", 0.4931, 0.001, 0.5947], ["Ga", 0.6725, 0.3489, 0.5942], ["Ga", 0.82, 0.6478, 0.5945], ["Ga", 0.8289, 0.1682, 0.5952], ["N", 0.1675, 0.6676, 0.5816], ["N", 0.3268, 0.9976, 0.5803], ["N", 0.1641, 0.1645, 0.5809], ["N", 0.3343, 0.5022, 0.5831], ["N", 0.4966, 0.8357, 0.581], ["N", 0.4996, 0.3346, 0.5806], ["N", 0.6623, 0.665, 0.5821], ["N", 0.8285, 0.0029, 0.5807], ["N", 0.6617, 0.1716, 0.5826], ["N", 0.8456, 0.4999, 0.579], ["N", 0.9893, 0.8262, 0.5834], ["N", 0.0001, 0.3297, 0.5814], ["Ga", 0.167, 0.6665, 0.5402], ["Ga", 0.3327, 0.9993, 0.5393], ["Ga", 0.166, 0.1666, 0.5396], ["Ga", 0.3341, 0.501, 0.5408], ["Ga", 0.499, 0.8332, 0.54], ["Ga", 0.5003, 0.3341, 0.5395], ["Ga", 0.6656, 0.6662, 0.5402], ["Ga", 0.8325, 0.0006, 0.5397], ["Ga", 0.666, 0.1674, 0.5403], ["Ga", 0.8355, 0.5, 0.5387], ["Ga", 0.9985, 0.8322, 0.5405], ["Ga", 1.0, 0.333, 0.54], ["N", 0.0, 0.5, 0.5262], ["N", 0.1667, 0.8333, 0.5262], ["N", 0.0, 0.0, 0.5262], ["N", 0.1667, 0.3333, 0.5262], ["N", 0.3333, 0.6667, 0.5262], ["N", 0.3333, 0.1667, 0.5262], ["N", 0.5, 0.5, 0.5262], ["N", 0.6667, 0.8333, 0.5262], ["N", 0.5, 0.0, 0.5262], ["N", 0.6667, 0.3333, 0.5262], ["N", 0.8333, 0.6667, 0.5262], ["N", 0.8333, 0.1667, 0.5262], ["Ga", 0.0, 0.5, 0.4847], ["Ga", 0.1667, 0.8333, 0.4847], ["Ga", 0.0, 0.0, 0.4847], ["Ga", 0.1667, 0.3333, 0.4847], ["Ga", 0.3333, 0.6667, 0.4847], ["Ga", 0.3333, 0.1667, 0.4847], ["Ga", 0.5, 0.5, 0.4847], ["Ga", 0.6667, 0.8333, 0.4847], ["Ga", 0.5, 0.0, 0.4847], ["Ga", 0.6667, 0.3333, 0.4847], ["Ga", 0.8333, 0.6667, 0.4847], ["Ga", 0.8333, 0.1667, 0.4847], ["N", 0.1667, 0.6667, 0.4711], ["N", 0.3333, 1.0, 0.4711], ["N", 0.1667, 0.1667, 0.4711], ["N", 0.3333, 0.5, 0.4711], ["N", 0.5, 0.8333, 0.4711], ["N", 0.5, 0.3333, 0.4711], ["N", 0.6667, 0.6667, 0.4711], ["N", 0.8333, 1.0, 0.4711], ["N", 0.6667, 0.1667, 0.4711], ["N", 0.8333, 0.5, 0.4711], ["N", 0.0, 0.8333, 0.4711], ["N", 1.0, 0.3333, 0.4711], ["Ga", 0.1667, 0.6667, 0.4296], ["Ga", 0.3333, 1.0, 0.4296], ["Ga", 0.1667, 0.1667, 0.4296], ["Ga", 0.3333, 0.5, 0.4296], ["Ga", 0.5, 0.8333, 0.4296], ["Ga", 0.5, 0.3333, 0.4296], ["Ga", 0.6667, 0.6667, 0.4296], ["Ga", 0.8333, 1.0, 0.4296], ["Ga", 0.6667, 0.1667, 0.4296], ["Ga", 0.8333, 0.5, 0.4296], ["Ga", 0.0, 0.8333, 0.4296], ["Ga", 1.0, 0.3333, 0.4296], ["N", 0.0, 0.5, 0.416], ["N", 0.1667, 0.8333, 0.416], ["N", 0.0, 0.0, 0.416], ["N", 0.1667, 0.3333, 0.416], ["N", 0.3333, 0.6667, 0.416], ["N", 0.3333, 0.1667, 0.416], ["N", 0.5, 0.5, 0.416], ["N", 0.6667, 0.8333, 0.416], ["N", 0.5, 0.0, 0.416], ["N", 0.6667, 0.3333, 0.416], ["N", 0.8333, 0.6667, 0.416], ["N", 0.8333, 0.1667, 0.416], ["Ga", 0.0, 0.5, 0.3746], ["Ga", 0.1667, 0.8333, 0.3746], ["Ga", 0.0, 0.0, 0.3746], ["Ga", 0.1667, 0.3333, 0.3746], ["Ga", 0.3333, 0.6667, 0.3746], ["Ga", 0.3333, 0.1667, 0.3746], ["Ga", 0.5, 0.5, 0.3746], ["Ga", 0.6667, 0.8333, 0.3746], ["Ga", 0.5, 0.0, 0.3746], ["Ga", 0.6667, 0.3333, 0.3746], ["Ga", 0.8333, 0.6667, 0.3746], ["Ga", 0.8333, 0.1667, 0.3746], ["N", 0.1667, 0.6667, 0.361], ["N", 0.3333, 1.0, 0.361], ["N", 0.1667, 0.1667, 0.361], ["N", 0.3333, 0.5, 0.361], ["N", 0.5, 0.8333, 0.361], ["N", 0.5, 0.3333, 0.361], ["N", 0.6667, 0.6667, 0.361], ["N", 0.8333, 1.0, 0.361], ["N", 0.6667, 0.1667, 0.361], ["N", 0.8333, 0.5, 0.361], ["N", 0.0, 0.8333, 0.361], ["N", 1.0, 0.3333, 0.361], ["H", 0.3333, 1.0, 0.3394], ["H", 0.1667, 0.1667, 0.3394], ["H", 0.3333, 0.5, 0.3394], ["H", 0.5, 0.8333, 0.3394], ["H", 0.6667, 0.6667, 0.3394], ["H", 0.6667, 0.1667, 0.3394], ["H", 0.8333, 0.5, 0.3394], ["H", 0.0, 0.8333, 0.3394], ["H", 1.0, 0.3333, 0.3394], ["Ga", 0.0011, 0.499, 0.9987], ["Ga", 0.1658, 0.8348, 0.0061], ["Ga", 0.0137, 0.0092, 0.0002], ["Ga", 0.1696, 0.3372, 0.9998], ["Ga", 0.3383, 0.6682, 0.0001], ["Ga", 0.3393, 0.177, 0.9988], ["Ga", 0.5012, 0.5017, 0.0007], ["Ga", 0.6848, 0.8408, 0.9982], ["Ga", 0.5061, 0.0026, 0.0062], ["Ga", 0.6677, 0.3388, 0.9992], ["Ga", 0.84, 0.6708, 0.9977], ["Ga", 0.8418, 0.1712, 0.9993], ["N", 0.1697, 0.6691, 0.013], ["N", 0.3367, 0.0038, 0.012], ["N", 0.1756, 0.1747, 0.0144], ["N", 0.336, 0.5026, 0.0143], ["N", 0.5109, 0.8372, 0.0123], ["N", 0.5038, 0.3366, 0.0146], ["N", 0.6718, 0.6685, 0.0124], ["N", 0.8445, 0.0074, 0.014], ["N", 0.6709, 0.1718, 0.0126], ["N", 0.8362, 0.503, 0.0128], ["N", 0.0014, 0.8362, 0.0146], ["N", 0.0048, 0.3383, 0.0141], ["Ga", 0.1663, 0.6646, 0.0553], ["Ga", 0.3336, 0.0022, 0.056], ["Ga", 0.1676, 0.1681, 0.0551], ["Ga", 0.3334, 0.499, 0.0552], ["Ga", 0.502, 0.8319, 0.0552], ["Ga", 0.5008, 0.3341, 0.0552], ["Ga", 0.6676, 0.6666, 0.0543], ["Ga", 0.8349, 0.0012, 0.0548], ["Ga", 0.6699, 0.17, 0.0553], ["Ga", 0.8339, 0.5009, 0.0543], ["Ga", 0.9977, 0.8333, 0.0559], ["Ga", 0.0011, 0.334, 0.0549], ["N", 0.0, 0.5, 0.0686], ["N", 0.1667, 0.8333, 0.0686], ["N", 0.0, 0.0, 0.0686], ["N", 0.1667, 0.3333, 0.0686], ["N", 0.3333, 0.6667, 0.0686], ["N", 0.3333, 0.1667, 0.0686], ["N", 0.5, 0.5, 0.0686], ["N", 0.6667, 0.8333, 0.0686], ["N", 0.5, 0.0, 0.0686], ["N", 0.6667, 0.3333, 0.0686], ["N", 0.8333, 0.6667, 0.0686], ["N", 0.8333, 0.1667, 0.0686], ["Ga", 0.0, 0.5, 0.1101], ["Ga", 0.1667, 0.8333, 0.1101], ["Ga", 0.0, 0.0, 0.1101], ["Ga", 0.1667, 0.3333, 0.1101], ["Ga", 0.3333, 0.6667, 0.1101], ["Ga", 0.3333, 0.1667, 0.1101], ["Ga", 0.5, 0.5, 0.1101], ["Ga", 0.6667, 0.8333, 0.1101], ["Ga", 0.5, 0.0, 0.1101], ["Ga", 0.6667, 0.3333, 0.1101], ["Ga", 0.8333, 0.6667, 0.1101], ["Ga", 0.8333, 0.1667, 0.1101], ["N", 0.1667, 0.6667, 0.1237], ["N", 0.3333, 1.0, 0.1237], ["N", 0.1667, 0.1667, 0.1237], ["N", 0.3333, 0.5, 0.1237], ["N", 0.5, 0.8333, 0.1237], ["N", 0.5, 0.3333, 0.1237], ["N", 0.6667, 0.6667, 0.1237], ["N", 0.8333, 1.0, 0.1237], ["N", 0.6667, 0.1667, 0.1237], ["N", 0.8333, 0.5, 0.1237], ["N", 0.0, 0.8333, 0.1237], ["N", 1.0, 0.3333, 0.1237], ["Ga", 0.1667, 0.6667, 0.1652], ["Ga", 0.3333, 1.0, 0.1652], ["Ga", 0.1667, 0.1667, 0.1652], ["Ga", 0.3333, 0.5, 0.1652], ["Ga", 0.5, 0.8333, 0.1652], ["Ga", 0.5, 0.3333, 0.1652], ["Ga", 0.6667, 0.6667, 0.1652], ["Ga", 0.8333, 1.0, 0.1652], ["Ga", 0.6667, 0.1667, 0.1652], ["Ga", 0.8333, 0.5, 0.1652], ["Ga", 0.0, 0.8333, 0.1652], ["Ga", 1.0, 0.3333, 0.1652], ["N", 0.0, 0.5, 0.1787], ["N", 0.1667, 0.8333, 0.1787], ["N", 0.0, 0.0, 0.1787], ["N", 0.1667, 0.3333, 0.1787], ["N", 0.3333, 0.6667, 0.1787], ["N", 0.3333, 0.1667, 0.1787], ["N", 0.5, 0.5, 0.1787], ["N", 0.6667, 0.8333, 0.1787], ["N", 0.5, 0.0, 0.1787], ["N", 0.6667, 0.3333, 0.1787], ["N", 0.8333, 0.6667, 0.1787], ["N", 0.8333, 0.1667, 0.1787], ["Ga", 0.0, 0.5, 0.2202], ["Ga", 0.1667, 0.8333, 0.2202], ["Ga", 0.0, 0.0, 0.2202], ["Ga", 0.1667, 0.3333, 0.2202], ["Ga", 0.3333, 0.6667, 0.2202], ["Ga", 0.3333, 0.1667, 0.2202], ["Ga", 0.5, 0.5, 0.2202], ["Ga", 0.6667, 0.8333, 0.2202], ["Ga", 0.5, 0.0, 0.2202], ["Ga", 0.6667, 0.3333, 0.2202], ["Ga", 0.8333, 0.6667, 0.2202], ["Ga", 0.8333, 0.1667, 0.2202], ["N", 0.1667, 0.6667, 0.2338], ["N", 0.3333, 1.0, 0.2338], ["N", 0.1667, 0.1667, 0.2338], ["N", 0.3333, 0.5, 0.2338], ["N", 0.5, 0.8333, 0.2338], ["N", 0.5, 0.3333, 0.2338], ["N", 0.6667, 0.6667, 0.2338], ["N", 0.8333, 1.0, 0.2338], ["N", 0.6667, 0.1667, 0.2338], ["N", 0.8333, 0.5, 0.2338], ["N", 0.0, 0.8333, 0.2338], ["N", 1.0, 0.3333, 0.2338], ["H", 0.3333, 1.0, 0.2554], ["H", 0.1667, 0.1667, 0.2554], ["H", 0.3333, 0.5, 0.2554], ["H", 0.5, 0.8333, 0.2554], ["H", 0.6667, 0.6667, 0.2554], ["H", 0.6667, 0.1667, 0.2554], ["H", 0.8333, 0.5, 0.2554], ["H", 0.0, 0.8333, 0.2554], ["H", 1.0, 0.3333, 0.2554], ["O", 0.4665, 0.9941, 0.6341], ["Si", 0.9856, 0.0169, 0.6649], ["O", 0.6145, 0.687, 0.7392], ["O", 0.8053, 0.7643, 0.9056], ["O", 0.1859, 0.3946, 0.7734], ["O", 0.5075, 0.7784, 0.8553], ["O", 0.2453, 0.6021, 0.9061], ["O", 0.7278, 0.5782, 0.6725], ["O", 0.0351, 0.4966, 0.6345], ["O", 0.6452, 0.0571, 0.674], ["O", 0.634, 0.2929, 0.6526], ["O", 0.6065, 0.5658, 0.8713], ["O", 0.6014, 0.1365, 0.7255], ["Hf", 0.8751, 0.5321, 0.9335], ["O", 0.666, 0.6632, 0.8169], ["Si", 0.2289, 0.9776, 0.8797], ["O", 0.8991, 0.1462, 0.7892], ["O", 0.8936, 0.8568, 0.6748], ["Hf", 0.4807, 0.3361, 0.8678], ["O", 0.9682, 0.259, 0.7343], ["O", 0.8629, 0.5775, 0.8195], ["Si", 0.6527, 0.6271, 0.9028], ["O", 0.1284, 0.586, 0.8619], ["O", 0.9856, 0.0948, 0.9249], ["Hf", 0.7768, 0.127, 0.711], ["Si", 0.8697, 0.7072, 0.6857], ["Hf", 0.3104, 0.0057, 0.6565], ["O", 0.9735, 0.2705, 0.8812], ["O", 0.1669, 0.837, 0.6344], ["O", 0.8919, 0.6969, 0.9597], ["O", 0.5332, 0.7514, 0.6903], ["Hf", 0.7686, 0.256, 0.8772], ["Hf", 0.9244, 0.1748, 0.8301], ["O", 0.0194, 0.071, 0.8386], ["Hf", 0.2034, 0.3594, 0.7324], ["O", 0.3608, 0.1247, 0.8707], ["O", 0.4916, 0.3637, 0.6819], ["Si", 0.4913, 0.7004, 0.7232], ["O", 0.6411, 0.4598, 0.735], ["Hf", 0.1487, 0.6641, 0.6611], ["O", 0.7403, 0.0748, 0.8495], ["Si", 0.7215, 0.6272, 0.7414], ["O", 0.8667, 0.3424, 0.8375], ["Hf", 0.5557, 0.2345, 0.8019], ["O", 0.3516, 0.5488, 0.7259], ["O", 0.1226, 0.5123, 0.6861], ["Si", 0.9311, 0.1261, 0.7569], ["Hf", 0.5343, 0.9685, 0.8564], ["O", 0.1655, 0.0063, 0.9089], ["Si", 0.1682, 0.6811, 0.8901], ["O", 0.1677, 0.332, 0.9605], ["Hf", 0.1675, 0.4291, 0.8712], ["O", 0.9301, 0.116, 0.6803], ["O", 0.528, 0.6449, 0.9162], ["Si", 0.8877, 0.4486, 0.8111], ["O", 0.6675, 0.5078, 0.9228], ["O", 0.8495, 0.7072, 0.7195], ["O", 0.3718, 0.2129, 0.9605], ["O", 0.3933, 0.0979, 0.6943], ["Hf", 0.5111, 0.8445, 0.6567], ["O", 0.8519, 0.1811, 0.9616], ["O", 0.3298, 0.5824, 0.8128], ["O", 0.3402, 0.1677, 0.6318], ["Si", 0.1747, 0.4683, 0.8019], ["Hf", 0.4928, 0.6129, 0.8379], ["O", 0.068, 0.1093, 0.7534], ["Hf", 0.0338, 0.3405, 0.6641], ["O", 0.1557, 0.0748, 0.6705], ["O", 0.7598, 0.8621, 0.9628], ["O", 0.9714, 0.0303, 0.6314], ["O", 0.1163, 0.3571, 0.8293], ["O", 0.9868, 0.486, 0.9603], ["Hf", 0.9815, 0.2756, 0.9311], ["O", 0.3508, 0.4385, 0.8615], ["O", 0.4624, 0.8206, 0.7363], ["Si", 0.6178, 0.4442, 0.6539], ["O", 0.419, 0.3185, 0.9152], ["Hf", 0.2061, 0.1765, 0.932], ["O", 0.1738, 0.331, 0.6346], ["O", 0.5096, 0.0658, 0.8234], ["O", 0.4496, 0.1901, 0.7655], ["O", 0.4822, 0.4521, 0.6367], ["Si", 0.722, 0.2142, 0.6583], ["Hf", 0.3019, 0.2917, 0.6604], ["O", 0.662, 0.3512, 0.8731], ["O", 0.4974, 0.3404, 0.8256], ["O", 0.3429, 0.6594, 0.9625], ["Hf", 0.2334, 0.0836, 0.7622], ["O", 0.6508, 0.3603, 0.9606], ["Hf", 0.5055, 0.2764, 0.7213], ["O", 0.2727, 0.8524, 0.8847], ["O", 0.7908, 0.0095, 0.7409], ["O", 0.8401, 0.3007, 0.6834], ["O", 0.3201, 0.2623, 0.7333], ["O", 0.0854, 0.0107, 0.9642], ["Si", 0.5246, 0.3748, 0.9436], ["O", 0.2497, 0.9356, 0.743], ["O", 0.003, 0.6917, 0.6786], ["O", 0.7157, 0.497, 0.6226], ["Si", 0.0692, 0.9666, 0.8264], ["O", 0.8515, 0.3508, 0.9155], ["O", 0.6455, 0.84, 0.6322], ["Si", 0.8114, 0.6803, 0.8055], ["O", 0.3249, 0.8433, 0.6819], ["O", 0.938, 0.8373, 0.8112], ["Hf", 0.4037, 0.9481, 0.7204], ["O", 0.3332, 0.6941, 0.6363], ["O", 0.7538, 0.3469, 0.791], ["Hf", 0.9069, 0.8886, 0.9379], ["O", 0.1933, 0.0415, 0.8027], ["O", 0.0328, 0.6564, 0.9086], ["O", 0.1956, 0.3494, 0.9112], ["O", 0.4802, 0.4797, 0.9614], ["O", 0.5977, 0.0831, 0.8903], ["O", 0.8259, 0.2177, 0.6333], ["O", 0.0455, 0.503, 0.7984], ["Hf", 0.3455, 0.5368, 0.934], ["O", 0.1866, 0.323, 0.6886], ["O", 0.1185, 0.9125, 0.8538], ["O", 0.7944, 0.6539, 0.7719]]}, "structure_after_r2scan": {"lattice_angstrom": [[9.567, 5.524, 0.0], [-9.567, 5.524, 0.0], [0.0, 0.0, 47.173]], "sites_fractional": [["Ga", 0.004, 0.4956, 0.5952], ["Ga", 0.1604, 0.8291, 0.5947], ["Ga", 0.9922, 0.9977, 0.5948], ["Ga", 0.1648, 0.3292, 0.595], ["Ga", 0.332, 0.6683, 0.5966], ["Ga", 0.3318, 0.1649, 0.5926], ["Ga", 0.4976, 0.4946, 0.5973], ["Ga", 0.6634, 0.8337, 0.5943], ["Ga", 0.4918, 0.9984, 0.5949], ["Ga", 0.6711, 0.3468, 0.5946], ["Ga", 0.8188, 0.6466, 0.5946], ["Ga", 0.8278, 0.1661, 0.595], ["N", 0.1661, 0.6654, 0.5815], ["N", 0.3258, 0.9957, 0.5804], ["N", 0.1632, 0.1629, 0.5809], ["N", 0.3329, 0.5, 0.5831], ["N", 0.4954, 0.8338, 0.5809], ["N", 0.4984, 0.3326, 0.5807], ["N", 0.6609, 0.663, 0.582], ["N", 0.8274, 0.001, 0.5806], ["N", 0.6606, 0.1698, 0.5827], ["N", 0.8435, 0.4981, 0.5791], ["N", 0.9884, 0.8249, 0.5832], ["N", 0.9989, 0.328, 0.5813], ["Ga", 0.1668, 0.6663, 0.5402], ["Ga", 0.3326, 0.9991, 0.5395], ["Ga", 0.166, 0.1665, 0.5398], ["Ga", 0.3339, 0.5007, 0.5409], ["Ga", 0.4988, 0.8331, 0.5401], ["Ga", 0.5002, 0.3339, 0.5397], ["Ga", 0.6654, 0.666, 0.5403], ["Ga", 0.8323, 0.0004, 0.5398], ["Ga", 0.6656, 0.1673, 0.5405], ["Ga", 0.8353, 0.4998, 0.5389], ["Ga", 0.9982, 0.8319, 0.5406], ["Ga", 0.9999, 0.3328, 0.54], ["N", 0.0, 0.5, 0.5262], ["N", 0.1667, 0.8333, 0.5262], ["N", 0.0, 0.0, 0.5262], ["N", 0.1667, 0.3333, 0.5262], ["N", 0.3333, 0.6667, 0.5262], ["N", 0.3333, 0.1667, 0.5262], ["N", 0.5, 0.5, 0.5262], ["N", 0.6667, 0.8333, 0.5262], ["N", 0.5, 0.0, 0.5262], ["N", 0.6667, 0.3333, 0.5262], ["N", 0.8333, 0.6667, 0.5262], ["N", 0.8333, 0.1667, 0.5262], ["Ga", 0.0, 0.5, 0.4847], ["Ga", 0.1667, 0.8333, 0.4847], ["Ga", 0.0, 0.0, 0.4847], ["Ga", 0.1667, 0.3333, 0.4847], ["Ga", 0.3333, 0.6667, 0.4847], ["Ga", 0.3333, 0.1667, 0.4847], ["Ga", 0.5, 0.5, 0.4847], ["Ga", 0.6667, 0.8333, 0.4847], ["Ga", 0.5, 0.0, 0.4847], ["Ga", 0.6667, 0.3333, 0.4847], ["Ga", 0.8333, 0.6667, 0.4847], ["Ga", 0.8333, 0.1667, 0.4847], ["N", 0.1667, 0.6667, 0.4711], ["N", 0.3333, 1.0, 0.4711], ["N", 0.1667, 0.1667, 0.4711], ["N", 0.3333, 0.5, 0.4711], ["N", 0.5, 0.8333, 0.4711], ["N", 0.5, 0.3333, 0.4711], ["N", 0.6667, 0.6667, 0.4711], ["N", 0.8333, 1.0, 0.4711], ["N", 0.6667, 0.1667, 0.4711], ["N", 0.8333, 0.5, 0.4711], ["N", 0.0, 0.8333, 0.4711], ["N", 1.0, 0.3333, 0.4711], ["Ga", 0.1667, 0.6667, 0.4296], ["Ga", 0.3333, 1.0, 0.4296], ["Ga", 0.1667, 0.1667, 0.4296], ["Ga", 0.3333, 0.5, 0.4296], ["Ga", 0.5, 0.8333, 0.4296], ["Ga", 0.5, 0.3333, 0.4296], ["Ga", 0.6667, 0.6667, 0.4296], ["Ga", 0.8333, 1.0, 0.4296], ["Ga", 0.6667, 0.1667, 0.4296], ["Ga", 0.8333, 0.5, 0.4296], ["Ga", 0.0, 0.8333, 0.4296], ["Ga", 1.0, 0.3333, 0.4296], ["N", 0.0, 0.5, 0.416], ["N", 0.1667, 0.8333, 0.416], ["N", 0.0, 0.0, 0.416], ["N", 0.1667, 0.3333, 0.416], ["N", 0.3333, 0.6667, 0.416], ["N", 0.3333, 0.1667, 0.416], ["N", 0.5, 0.5, 0.416], ["N", 0.6667, 0.8333, 0.416], ["N", 0.5, 0.0, 0.416], ["N", 0.6667, 0.3333, 0.416], ["N", 0.8333, 0.6667, 0.416], ["N", 0.8333, 0.1667, 0.416], ["Ga", 0.0, 0.5, 0.3746], ["Ga", 0.1667, 0.8333, 0.3746], ["Ga", 0.0, 0.0, 0.3746], ["Ga", 0.1667, 0.3333, 0.3746], ["Ga", 0.3333, 0.6667, 0.3746], ["Ga", 0.3333, 0.1667, 0.3746], ["Ga", 0.5, 0.5, 0.3746], ["Ga", 0.6667, 0.8333, 0.3746], ["Ga", 0.5, 0.0, 0.3746], ["Ga", 0.6667, 0.3333, 0.3746], ["Ga", 0.8333, 0.6667, 0.3746], ["Ga", 0.8333, 0.1667, 0.3746], ["N", 0.1667, 0.6667, 0.361], ["N", 0.3333, 1.0, 0.361], ["N", 0.1667, 0.1667, 0.361], ["N", 0.3333, 0.5, 0.361], ["N", 0.5, 0.8333, 0.361], ["N", 0.5, 0.3333, 0.361], ["N", 0.6667, 0.6667, 0.361], ["N", 0.8333, 1.0, 0.361], ["N", 0.6667, 0.1667, 0.361], ["N", 0.8333, 0.5, 0.361], ["N", 0.0, 0.8333, 0.361], ["N", 1.0, 0.3333, 0.361], ["H", 0.3333, 1.0, 0.3394], ["H", 0.1667, 0.1667, 0.3394], ["H", 0.3333, 0.5, 0.3394], ["H", 0.5, 0.8333, 0.3394], ["H", 0.6667, 0.6667, 0.3394], ["H", 0.6667, 0.1667, 0.3394], ["H", 0.8333, 0.5, 0.3394], ["H", 0.0, 0.8333, 0.3394], ["H", 1.0, 0.3333, 0.3394], ["Ga", 0.9986, 0.4975, 0.9986], ["Ga", 0.1638, 0.8336, 0.0051], ["Ga", 0.0114, 0.0062, 0.9998], ["Ga", 0.1673, 0.3356, 0.9994], ["Ga", 0.3362, 0.6662, 0.9998], ["Ga", 0.3375, 0.1747, 0.9991], ["Ga", 0.4988, 0.4993, 0.0002], ["Ga", 0.6822, 0.8385, 0.998], ["Ga", 0.505, 0.0014, 0.0057], ["Ga", 0.6656, 0.3366, 0.9991], ["Ga", 0.8377, 0.6682, 0.9974], ["Ga", 0.8404, 0.1691, 0.9991], ["N", 0.1682, 0.6682, 0.0129], ["N", 0.3354, 0.002, 0.0123], ["N", 0.1733, 0.1725, 0.0141], ["N", 0.3344, 0.5006, 0.0142], ["N", 0.5089, 0.8356, 0.0123], ["N", 0.5022, 0.335, 0.0146], ["N", 0.6695, 0.666, 0.0123], ["N", 0.8429, 0.0049, 0.0139], ["N", 0.67, 0.1704, 0.0127], ["N", 0.8339, 0.5011, 0.0129], ["N", 0.9993, 0.8336, 0.0145], ["N", 0.0031, 0.3367, 0.014], ["Ga", 0.1661, 0.6647, 0.055], ["Ga", 0.3332, 0.0017, 0.0558], ["Ga", 0.1672, 0.168, 0.0549], ["Ga", 0.3331, 0.4986, 0.0549], ["Ga", 0.5018, 0.8317, 0.055], ["Ga", 0.5006, 0.3342, 0.0551], ["Ga", 0.6673, 0.6662, 0.054], ["Ga", 0.8348, 0.0009, 0.0546], ["Ga", 0.6697, 0.1698, 0.0551], ["Ga", 0.8335, 0.5007, 0.0542], ["Ga", 0.9975, 0.833, 0.0556], ["Ga", 0.0009, 0.3339, 0.0547], ["N", 0.0, 0.5, 0.0686], ["N", 0.1667, 0.8333, 0.0686], ["N", 0.0, 0.0, 0.0686], ["N", 0.1667, 0.3333, 0.0686], ["N", 0.3333, 0.6667, 0.0686], ["N", 0.3333, 0.1667, 0.0686], ["N", 0.5, 0.5, 0.0686], ["N", 0.6667, 0.8333, 0.0686], ["N", 0.5, 0.0, 0.0686], ["N", 0.6667, 0.3333, 0.0686], ["N", 0.8333, 0.6667, 0.0686], ["N", 0.8333, 0.1667, 0.0686], ["Ga", 0.0, 0.5, 0.1101], ["Ga", 0.1667, 0.8333, 0.1101], ["Ga", 0.0, 0.0, 0.1101], ["Ga", 0.1667, 0.3333, 0.1101], ["Ga", 0.3333, 0.6667, 0.1101], ["Ga", 0.3333, 0.1667, 0.1101], ["Ga", 0.5, 0.5, 0.1101], ["Ga", 0.6667, 0.8333, 0.1101], ["Ga", 0.5, 0.0, 0.1101], ["Ga", 0.6667, 0.3333, 0.1101], ["Ga", 0.8333, 0.6667, 0.1101], ["Ga", 0.8333, 0.1667, 0.1101], ["N", 0.1667, 0.6667, 0.1237], ["N", 0.3333, 1.0, 0.1237], ["N", 0.1667, 0.1667, 0.1237], ["N", 0.3333, 0.5, 0.1237], ["N", 0.5, 0.8333, 0.1237], ["N", 0.5, 0.3333, 0.1237], ["N", 0.6667, 0.6667, 0.1237], ["N", 0.8333, 1.0, 0.1237], ["N", 0.6667, 0.1667, 0.1237], ["N", 0.8333, 0.5, 0.1237], ["N", 0.0, 0.8333, 0.1237], ["N", 1.0, 0.3333, 0.1237], ["Ga", 0.1667, 0.6667, 0.1652], ["Ga", 0.3333, 1.0, 0.1652], ["Ga", 0.1667, 0.1667, 0.1652], ["Ga", 0.3333, 0.5, 0.1652], ["Ga", 0.5, 0.8333, 0.1652], ["Ga", 0.5, 0.3333, 0.1652], ["Ga", 0.6667, 0.6667, 0.1652], ["Ga", 0.8333, 1.0, 0.1652], ["Ga", 0.6667, 0.1667, 0.1652], ["Ga", 0.8333, 0.5, 0.1652], ["Ga", 0.0, 0.8333, 0.1652], ["Ga", 1.0, 0.3333, 0.1652], ["N", 0.0, 0.5, 0.1787], ["N", 0.1667, 0.8333, 0.1787], ["N", 0.0, 0.0, 0.1787], ["N", 0.1667, 0.3333, 0.1787], ["N", 0.3333, 0.6667, 0.1787], ["N", 0.3333, 0.1667, 0.1787], ["N", 0.5, 0.5, 0.1787], ["N", 0.6667, 0.8333, 0.1787], ["N", 0.5, 0.0, 0.1787], ["N", 0.6667, 0.3333, 0.1787], ["N", 0.8333, 0.6667, 0.1787], ["N", 0.8333, 0.1667, 0.1787], ["Ga", 0.0, 0.5, 0.2202], ["Ga", 0.1667, 0.8333, 0.2202], ["Ga", 0.0, 0.0, 0.2202], ["Ga", 0.1667, 0.3333, 0.2202], ["Ga", 0.3333, 0.6667, 0.2202], ["Ga", 0.3333, 0.1667, 0.2202], ["Ga", 0.5, 0.5, 0.2202], ["Ga", 0.6667, 0.8333, 0.2202], ["Ga", 0.5, 0.0, 0.2202], ["Ga", 0.6667, 0.3333, 0.2202], ["Ga", 0.8333, 0.6667, 0.2202], ["Ga", 0.8333, 0.1667, 0.2202], ["N", 0.1667, 0.6667, 0.2338], ["N", 0.3333, 1.0, 0.2338], ["N", 0.1667, 0.1667, 0.2338], ["N", 0.3333, 0.5, 0.2338], ["N", 0.5, 0.8333, 0.2338], ["N", 0.5, 0.3333, 0.2338], ["N", 0.6667, 0.6667, 0.2338], ["N", 0.8333, 1.0, 0.2338], ["N", 0.6667, 0.1667, 0.2338], ["N", 0.8333, 0.5, 0.2338], ["N", 0.0, 0.8333, 0.2338], ["N", 1.0, 0.3333, 0.2338], ["H", 0.3333, 1.0, 0.2554], ["H", 0.1667, 0.1667, 0.2554], ["H", 0.3333, 0.5, 0.2554], ["H", 0.5, 0.8333, 0.2554], ["H", 0.6667, 0.6667, 0.2554], ["H", 0.6667, 0.1667, 0.2554], ["H", 0.8333, 0.5, 0.2554], ["H", 0.0, 0.8333, 0.2554], ["H", 1.0, 0.3333, 0.2554], ["O", 0.4615, 0.9872, 0.6339], ["Si", 0.9803, 0.0098, 0.6649], ["O", 0.6078, 0.6766, 0.739], ["O", 0.7893, 0.7545, 0.9054], ["O", 0.175, 0.3781, 0.7738], ["O", 0.4975, 0.7595, 0.8553], ["O", 0.2228, 0.5792, 0.9072], ["O", 0.7222, 0.5716, 0.6728], ["O", 0.0316, 0.4914, 0.6342], ["O", 0.6401, 0.0497, 0.6738], ["O", 0.6322, 0.287, 0.6508], ["O", 0.5961, 0.5489, 0.871], ["O", 0.593, 0.1263, 0.7255], ["Hf", 0.8618, 0.5154, 0.9331], ["O", 0.6526, 0.6437, 0.8164], ["Si", 0.2189, 0.9592, 0.8798], ["O", 0.8876, 0.1272, 0.7886], ["O", 0.8875, 0.85, 0.6751], ["Hf", 0.471, 0.3175, 0.8678], ["O", 0.9601, 0.2468, 0.7343], ["O", 0.8484, 0.5568, 0.8196], ["Si", 0.6393, 0.6137, 0.9023], ["O", 0.1213, 0.569, 0.8613], ["O", 0.9787, 0.0818, 0.925], ["Hf", 0.7687, 0.1195, 0.711], ["Si", 0.8639, 0.7004, 0.686], ["Hf", 0.3054, 0.9987, 0.6566], ["O", 0.9642, 0.2566, 0.8823], ["O", 0.1631, 0.8304, 0.6341], ["O", 0.8834, 0.6892, 0.9591], ["O", 0.5223, 0.7366, 0.69], ["Hf", 0.7574, 0.2383, 0.8778], ["Hf", 0.9112, 0.1552, 0.8293], ["O", 0.0057, 0.0523, 0.8387], ["Hf", 0.1958, 0.3472, 0.7326], ["O", 0.3516, 0.1057, 0.8709], ["O", 0.488, 0.3528, 0.6814], ["Si", 0.4835, 0.6889, 0.7231], ["O", 0.634, 0.4496, 0.7342], ["Hf", 0.1429, 0.6569, 0.6613], ["O", 0.7299, 0.0564, 0.8495], ["Si", 0.7144, 0.6162, 0.7412], ["O", 0.854, 0.3227, 0.8378], ["Hf", 0.545, 0.2141, 0.802], ["O", 0.344, 0.5372, 0.7265], ["O", 0.1162, 0.5052, 0.6861], ["Si", 0.9219, 0.1106, 0.7561], ["Hf", 0.5257, 0.9501, 0.8565], ["O", 0.1561, 0.9895, 0.9089], ["Si", 0.1521, 0.6609, 0.8898], ["O", 0.1612, 0.3276, 0.9602], ["Hf", 0.1582, 0.4107, 0.871], ["O", 0.9252, 0.1094, 0.6799], ["O", 0.5108, 0.6274, 0.915], ["Si", 0.8746, 0.4288, 0.8114], ["O", 0.6565, 0.4975, 0.9228], ["O", 0.8439, 0.6985, 0.7198], ["O", 0.3659, 0.2038, 0.9608], ["O", 0.3867, 0.0881, 0.6944], ["Hf", 0.5051, 0.836, 0.6569], ["O", 0.8478, 0.1733, 0.9615], ["O", 0.3166, 0.5641, 0.8133], ["O", 0.3352, 0.1606, 0.6318], ["Si", 0.1621, 0.4502, 0.8023], ["Hf", 0.4815, 0.5946, 0.8378], ["O", 0.0588, 0.0946, 0.7525], ["Hf", 0.029, 0.3334, 0.6642], ["O", 0.1505, 0.0687, 0.6703], ["O", 0.7503, 0.8545, 0.9624], ["O", 0.9658, 0.0206, 0.6313], ["O", 0.1029, 0.337, 0.8295], ["O", 0.9788, 0.4833, 0.9605], ["Hf", 0.9761, 0.2625, 0.9304], ["O", 0.34, 0.4182, 0.8611], ["O", 0.4549, 0.81, 0.7358], ["Si", 0.6135, 0.4386, 0.6538], ["O", 0.4117, 0.3014, 0.9152], ["Hf", 0.1994, 0.1606, 0.9316], ["O", 0.1693, 0.3241, 0.6345], ["O", 0.4995, 0.0458, 0.8235], ["O", 0.4398, 0.1754, 0.7657], ["O", 0.4776, 0.4462, 0.6366], ["Si", 0.7176, 0.2067, 0.658], ["Hf", 0.2976, 0.2858, 0.6606], ["O", 0.6529, 0.3352, 0.874], ["O", 0.4874, 0.3195, 0.8259], ["O", 0.3388, 0.6522, 0.9624], ["Hf", 0.2237, 0.0701, 0.7624], ["O", 0.6448, 0.3524, 0.9606], ["Hf", 0.4975, 0.2651, 0.7217], ["O", 0.2589, 0.8323, 0.8852], ["O", 0.7825, 0.9965, 0.7394], ["O", 0.8339, 0.293, 0.6832], ["O", 0.312, 0.2503, 0.7335], ["O", 0.0786, 0.0002, 0.964], ["Si", 0.516, 0.3637, 0.9436], ["O", 0.2392, 0.924, 0.7427], ["O", 0.9972, 0.6856, 0.6784], ["O", 0.7128, 0.4956, 0.6227], ["Si", 0.0565, 0.9483, 0.8267], ["O", 0.8405, 0.3356, 0.9162], ["O", 0.6391, 0.8341, 0.632], ["Si", 0.7991, 0.6613, 0.8057], ["O", 0.3191, 0.8349, 0.6818], ["O", 0.9252, 0.8176, 0.8119], ["Hf", 0.3942, 0.9369, 0.7206], ["O", 0.3288, 0.6883, 0.636], ["O", 0.743, 0.3262, 0.791], ["Hf", 0.8954, 0.8751, 0.9376], ["O", 0.1788, 0.0237, 0.8027], ["O", 0.0138, 0.6376, 0.9069], ["O", 0.1891, 0.331, 0.9109], ["O", 0.4711, 0.4689, 0.9613], ["O", 0.588, 0.0648, 0.8905], ["O", 0.8235, 0.2105, 0.6333], ["O", 0.0327, 0.4842, 0.7987], ["Hf", 0.3323, 0.5232, 0.9342], ["O", 0.1822, 0.3168, 0.6887], ["O", 0.1083, 0.896, 0.854], ["O", 0.7849, 0.6384, 0.7719]]}, "definitions": "The barrier for holes is the channel's valence edge less the insulator's, and that for electrons is the insulator's conduction edge less the channel's. By our own rule, the glass's valence edge passes over one filled level for every 20 anions, which in oxides usually puts it 0.2 to 0.7 eV under the highest, and with nitrogen can put it further. Its conduction edge passes over up to as many empty levels that are spread over fewer than ten atoms.", "run_times": ["r²SCAN and HSE06 on the channel's crystal (4 atoms): 11 s on 16 vCPUs (Intel Xeon).", "melt, quench and vibrations of the glass with PET-MAD, 6 runs (105 atoms): 1,187 to 1,259 s each on 4 vCPUs (Intel Xeon).", "r²SCAN relaxation of the glass in the DFT code, 6 runs (105 atoms): 178 to 429 s each on 16 vCPUs (AMD EPYC, Intel Xeon).", "levels of the glass in the DFT code, once with HSE06 and twice with dielectric-dependent PBE0, 6 runs (105 atoms): 356 to 573 s each on 16 vCPUs (AMD EPYC, Intel Xeon).", "melt and quench of the insulator on the channel with PET-MAD, 10 runs (288 atoms): 1,500 to 2,247 s each on 16 vCPUs (AMD EPYC).", "r²SCAN relaxation of the stack in the DFT code, 10 runs (378 atoms): 423 to 1,807 s each on 16 vCPUs (AMD EPYC, Intel Xeon)."]}